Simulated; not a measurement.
{"formula": "K3Zn2F7", "space_group": "I4/mmm", "property": "point defect", "of": {"defect": "Al on Zn's site"}, "method": {"name": "HSE06 supercell at one k-point, with the atoms held where r²SCAN left them after a search in PBEsol, and corrected for its size", "program": "VASP 6.6.1, with our DFT code for the band gap and the permittivities, and pydefect 0.10.1 for the correction"}, "notes": ["Charges from +1 to −1 were calculated, in a supercell of 108 atoms whose images lie 12.1 Å apart. There, at one mean-value k-point, away from Γ, VASP relaxed ten defect structures with PBEsol, and then, with r²SCAN, the best at each charge that the defect held. A relaxation stops, often at its first step in the second functional, once it is predicted to gain under 4 meV more in the first or 8 meV in the second, and that gain is counted. One that runs out of steps may have up to 50 meV left. The size correction (after Kumagai and Oba) uses a static permittivity of 5.9 to 8.2 by axis.", "Only the nearest neighbours are listed, so longer bonds may be left out.", "The remaining notes are on the crystal's structure and ground state.", "The gap of a halide in r²SCAN is typically 25 to 35% too narrow, by our tests."], "caution": "Some of these results are doubtful; see the notes after them.", "values": {"host_band_gap_eV": 6.63, "stable_charges": [1, 0], "further_charges_may_be_stable": true, "transition_levels": [{"charges": "+1/0", "above_valence_band_eV": null, "below_conduction_band_eV": null}]}, "structure": {"cell": {"a": 4.05, "c": 21.085}, "sites": [["K", "2a", 0, 0, 0], ["K", "4e", 0, 0, 0.1844], ["Zn", "4e", 0, 0, 0.4035], ["F", "2b", 0, 0, 0.5], ["F", "4e", 0, 0, 0.3083], ["F", "8g", 0, 0.5, 0.0949]], "relaxed_in": "r²SCAN", "starting_structure": "a measured one from the Crystallography Open Database"}, "ground_state": {"method": "r²SCAN", "program": "our DFT code", "energy_above_hull_meV_per_atom": 0, "magnetic_order": "none"}, "notes_on_the_results": {"notes": ["VASP then ran HSE06 on two of the defect's structures and on the perfect cell, with the atoms held. Those are the states that were stable in r²SCAN or might become so, and the hybrid hasn't tested any other charge. The valence-band top is the perfect cell's highest level, moved by r²SCAN's step from its k-point to the true top, and the gap of 6.6 eV is HSE06's by our DFT code.", "As the Fermi level rises through the gap, the defect's charge goes from +1 to 0. (+1/0) isn't settled: at a charge of 0, the study in r²SCAN, with self-interaction taken out, traps its electron, and the hybrid binds it less than that study does, and by under 0.6 eV if at all, on a structure from that study. It isn't known whether the defect can turn negative.", "Counting from the valence-band top, the study from r²SCAN's energies, in the same gap, has (+1/0) at 5.89 eV. That study's energy at a charge of 0 isn't plain r²SCAN's, whose self-interaction tends to spread a carrier. The trapped electron's energy is taken from its orbital, as calculated in the same structure without that carrier. Not all of that study's levels are settled.", "At a charge of +1, it has 6 F at 1.82 Å, where Zn had 6 F at 2.01 to 2.04 Å.", "With self-interaction taken out, the study in r²SCAN traps an electron 0.74 eV from the conduction-band bottom, at a charge of 0. Methods can differ by half an eV or more on such a carrier, even on one structure.", "At a charge of −1 the extra electrons spread widely from each of the search's usual starting structures that settled in PBEsol, whose conduction band lies too low. So four distorted starting structures were relaxed again at a k-point where that band lies 0.63 eV higher. None gave a settled structure with those electrons localised in the gap. A DX centre isn't ruled out.", "These further numbers aren't settled. A state at a charge of 0 isn't counted, since a carrier is bound less than in r²SCAN with its self-interaction taken out. If it is counted, then by HSE06's own states, at +1 and 0, (+1/0) lies 0.31 eV inside the conduction band.", "No starting structure put a second electron into the first one's distortion, so a state with two may lie lower than any here, which would deepen its level or add one.", "HSE06 often makes so wide a gap too narrow, by a few tenths of an eV or, in the widest, by over 2 eV, so levels may lie further from one edge or both than is given, and one just inside the true gap may be missed."], "on_the_method": {"known_error": "Twenty donors' levels were 0.13 eV from measured ones on average, but the eight deeper than 0.1 eV were 0.3 off and the worst 1.2."}}, "run_times": {"this_property": ["Our DFT code, r²SCAN single point (12 atoms, 64 k-points): 5 s on 4 vCPUs (Intel Xeon 6975P-C).", "Our DFT code, HSE06 single point with band energies (12 atoms, 49 k-points, bands at 2 k-points): 28 s on 16 vCPUs (AMD EPYC).", "Our DFT code, r²SCAN single point with band energies (12 atoms, 147 k-points, bands at 4 k-points): 5 s on 4 vCPUs (Intel Xeon 6975P-C).", "Our DFT code, r²SCAN DFPT Γ-point phonons, permittivity and Born charges with their ground state (12 atoms, 64 k-points, further k-points of its own for the field's response): 53 s on 4 vCPUs (Intel Xeon 6975P-C).", "pydefect, finite-size charge corrections, 13 runs: 2 to 4 s each on 4 vCPUs (AMD EPYC), summing to 40 s.", "Its runs, timed or not, include those on the perfect crystal, and the semilocal search for the defect's structures."]}}